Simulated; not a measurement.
{"material": "amorphous Hf₀.₇Al₀.₃O₁.₈₅ on monolayer WSe₂", "family": "amorphous insulators on monolayer channels", "design": {"channel": "WSe2", "host": "Hf", "guest": "Al", "share": 0.3, "nitrogen": 0}, "what": "one periodic stack of amorphous Hf₀.₇Al₀.₃O₁.₈₅ and monolayer WSe₂, with two interfaces", "formula": "Al14Hf32W12H8O89Se24", "method": "A stack is periodic, with one perfect trigonal prismatic sheet of 12 formula units between the two faces of a film of the insulator. The film was melted and quenched alone by the learned potential PET-MAD, with every mass set to 25 u, and four hydrogens on each face, which extra anions balance (two H₂O in an oxide). Restraints kept it within 21 Å, the anions apart, and each hydrogen on an anion near its face. That potential, with D3's dispersion, laid the sheet on the film and set the stack's height. Then r²SCAN+rVV10 relaxed its atoms for up to about eight steps at Γ, and r²SCAN at one other k-point lined up the sheet and the film's middle by the potentials at their atoms. The insulator's edges are medians over 6 cells of the glass alone, which PET-MAD quenched and r²SCAN relaxed. They are from PBE0 with 1/ε∞ of exact exchange, in one snapshot of PET-MAD's zero-point and 300 K vibrations. The sheet is cut from the 2H crystal, as r²SCAN+rVV10 relaxes that. Its edges are the free sheet's in HSE06, each moved as spin–orbit coupling moves r²SCAN's. The code is our DFT code, but for the crystal, the spin–orbit shifts and the glass's ε∞, which are VASP's.", "check_against_measurements": {"summary": "This method failed its check, against 20 barriers for holes by photoemission on MoS₂ and WS₂ of one or more layers. A change of insulator was 1.31 eV off (root mean square), where 0.5 was allowed and predicting no change gives 1.28. The values were 1.0 eV off, and the worst, one each of TiO₂ and ZnO, 2.5 eV. Three changes of channel on silica were 0.95 eV off, against 0.57. Six conduction edges by internal photoemission were from 0.4 eV too low to 1.4 eV too high. These figures are from before hydrogen was tethered to the anions in the melt. The channel's gap, which the barrier for electrons subtracts, is unchecked, as are the density, the permittivity and the bonds.", "properties": {}}, "caveats": ["The barriers rest on the dipoles of the film's faces, which the potential and the assumed amount of hydrogen set, and the standard errors leave that out. The potential feels no long-range field, and nothing keeps a film unpolarised. So a stack's barriers are for the film's middle, between faces whose own can differ by 2 eV. An insulator that is grown on a sheet may meet it quite differently, and its screening of the sheet's gap isn't included.", "A stack has a gap if r²SCAN gives it over 0.3 eV at its one k-point. The others are averaged in, and the mean is unsound if they are the majority.", "By our own rule, a cell is partly crystallised if its cations' strongest Bragg peak is over half a perfect crystal's. Glassy ones have 0.15 to 0.4 of it, and some lie between.", "The hybrid's gaps of these glasses can miss those of real films by about 2 eV either way. Silica's is 9.9 eV against a measured 8.9 (Afanas'ev and Stesmans, 2000).", "The quick quench leaves defects in some films, such as molecules of water, or silicon with under four anions."], "this_stack": {"electron_barrier_ev": 1.427, "hole_barrier_ev": 3.189, "r2scan_gap_at_one_k_point_ev": 2.309}, "mean_of_all_stacks": {"electron_barrier_ev": 1.638, "hole_barrier_ev": 2.976, "percent_with_a_gap": 100.0}, "partly_crystallised": false, "strongest_bragg_peak_of_the_cations": 0.281, "closest_pair_across_without_hydrogen": {"atoms": "Se–O", "angstrom": 3.19}, "hydrogens_on_no_anion": 0, "oxygens_with_two_or_more_hydrogens": 0, "quench_ps": 13.8, "structure_from_learned_potential": {"lattice_angstrom": [[11.424, 0.0, 0.0], [-5.712, 9.894, 0.0], [0.0, 0.0, 27.335]], "sites_fractional": [["W", 0.1682, 0.6642, 0.0631], ["Se", 0.8361, 0.3319, 0.0018], ["Se", 0.8349, 0.3311, 0.1239], ["W", 0.3348, 0.9976, 0.0628], ["Se", 0.0023, 0.6651, 0.0022], ["Se", 0.0018, 0.6645, 0.1241], ["W", 0.1682, 0.1641, 0.0633], ["Se", 0.8364, 0.8319, 0.0019], ["Se", 0.8346, 0.8316, 0.1236], ["W", 0.3337, 0.4973, 0.0629], ["Se", 0.003, 0.1653, 0.0021], ["Se", 0.0017, 0.1647, 0.1239], ["W", 0.5021, 0.8317, 0.0624], ["Se", 0.1681, 0.4979, 0.002], ["Se", 0.1683, 0.4978, 0.1242], ["W", 0.5027, 0.3315, 0.0631], ["Se", 0.1681, 0.9976, 0.0025], ["Se", 0.1691, 0.9982, 0.1241], ["W", 0.6699, 0.6644, 0.0624], ["Se", 0.335, 0.3313, 0.003], ["Se", 0.3355, 0.3312, 0.1239], ["W", 0.8357, 0.9986, 0.0626], ["Se", 0.5019, 0.6641, 0.002], ["Se", 0.502, 0.6633, 0.1222], ["W", 0.6696, 0.1651, 0.0625], ["Se", 0.3349, 0.8311, 0.002], ["Se", 0.3359, 0.8314, 0.1234], ["W", 0.8355, 0.498, 0.063], ["Se", 0.5016, 0.1642, 0.0021], ["Se", 0.5024, 0.1642, 0.1233], ["W", 0.0019, 0.8312, 0.0633], ["Se", 0.6689, 0.4973, 0.0019], ["Se", 0.6687, 0.4981, 0.1238], ["W", 0.0019, 0.3316, 0.063], ["Se", 0.6691, 0.9982, 0.0016], ["Se", 0.6685, 0.9981, 0.1231], ["O", 0.8108, 0.0918, 0.7223], ["O", 0.1069, 0.2453, 0.6681], ["O", 0.6907, 0.8328, 0.6974], ["O", 0.638, 0.2249, 0.4899], ["O", 0.0256, 0.5057, 0.3789], ["Al", 0.8885, 0.5704, 0.727], ["O", 0.1581, 0.8185, 0.4976], ["O", 0.1902, 0.9073, 0.3992], ["O", 0.0073, 0.3361, 0.7501], ["O", 0.791, 0.4012, 0.3144], ["Hf", 0.9742, 0.4144, 0.4438], ["Al", 0.0605, 0.3501, 0.6239], ["Hf", 0.6474, 0.3616, 0.3612], ["Hf", 0.715, 0.9153, 0.7742], ["Hf", 0.0754, 0.2116, 0.7463], ["Hf", 0.3489, 0.7799, 0.7479], ["O", 0.2056, 0.735, 0.596], ["Hf", 0.3415, 0.6658, 0.6084], ["O", 0.4497, 0.2171, 0.2372], ["Hf", 0.0493, 0.8935, 0.7765], ["O", 0.5406, 0.8212, 0.2185], ["O", 0.0858, 0.8955, 0.6448], ["Hf", 0.3189, 0.0862, 0.7127], ["O", 0.0995, 0.3725, 0.4806], ["O", 0.5917, 0.8735, 0.3609], ["O", 0.7246, 0.9774, 0.2868], ["Hf", 0.509, 0.4802, 0.5615], ["Al", 0.1199, 0.9458, 0.517], ["Hf", 0.0803, 0.6118, 0.5394], ["O", 0.9614, 0.675, 0.5723], ["Hf", 0.6339, 0.3551, 0.6733], ["Hf", 0.1801, 0.8, 0.6594], ["Hf", 0.3654, 0.2265, 0.2981], ["O", 0.9975, 0.6307, 0.6745], ["O", 0.5104, 0.3197, 0.4289], ["O", 0.3304, 0.7344, 0.6782], ["O", 0.6321, 0.2103, 0.6326], ["O", 0.4591, 0.7775, 0.4653], ["O", 0.9849, 0.0589, 0.3176], ["Hf", 0.8421, 0.074, 0.5649], ["Hf", 0.2644, 0.1848, 0.8375], ["O", 0.5292, 0.4315, 0.635], ["Hf", 0.1077, 0.2597, 0.3219], ["Al", 0.8647, 0.2755, 0.7152], ["O", 0.2279, 0.0086, 0.3115], ["O", 0.2264, 0.4802, 0.6403], ["O", 0.4799, 0.5394, 0.71], ["O", 0.9367, 0.865, 0.5213], ["O", 0.7609, 0.3098, 0.4127], ["Hf", 0.095, 0.0721, 0.6344], ["Al", 0.8394, 0.7116, 0.5496], ["O", 0.2247, 0.8628, 0.7349], ["O", 0.4033, 0.9154, 0.2988], ["Hf", 0.5092, 0.0262, 0.6037], ["O", 0.1973, 0.3905, 0.3792], ["O", 0.2979, 0.1924, 0.6561], ["O", 0.9006, 0.2285, 0.3446], ["O", 0.7437, 0.0543, 0.4284], ["Hf", 0.1638, 0.2345, 0.5205], ["O", 0.0011, 0.4471, 0.5834], ["O", 0.5157, 0.3359, 0.5226], ["Hf", 0.0457, 0.9515, 0.3678], ["O", 0.9463, 0.828, 0.432], ["O", 0.249, 0.585, 0.5434], ["O", 0.7365, 0.536, 0.4083], ["O", 0.8814, 0.8988, 0.7767], ["Al", 0.6567, 0.1403, 0.4393], ["Hf", 0.4295, 0.1504, 0.4881], ["O", 0.4958, 0.1726, 0.3413], ["O", 0.4705, 0.8394, 0.5703], ["Hf", 0.8551, 0.9296, 0.4654], ["O", 0.9518, 0.0381, 0.4048], ["Al", 0.8736, 0.6167, 0.63], ["O", 0.496, 0.2452, 0.7216], ["O", 0.239, 0.281, 0.2724], ["O", 0.3187, 0.3776, 0.4712], ["O", 0.8963, 0.2854, 0.6516], ["Al", 0.7662, 0.9909, 0.6679], ["Al", 0.541, 0.795, 0.5218], ["O", 0.0993, 0.1814, 0.8156], ["O", 0.8841, 0.7899, 0.3431], ["O", 0.6746, 0.0027, 0.6203], ["O", 0.2859, 0.0773, 0.7857], ["O", 0.6029, 0.6973, 0.7954], ["O", 0.7549, 0.5753, 0.6923], ["O", 0.2905, 0.7617, 0.3865], ["O", 0.3128, 0.3594, 0.5728], ["O", 0.1492, 0.6093, 0.461], ["O", 0.3782, 0.6452, 0.3048], ["O", 0.7736, 0.6957, 0.6099], ["O", 0.716, 0.9018, 0.5219], ["O", 0.3728, 0.987, 0.6572], ["Hf", 0.6387, 0.6575, 0.6666], ["Hf", 0.3695, 0.974, 0.3624], ["Hf", 0.6906, 0.4237, 0.4756], ["O", 0.2727, 0.3471, 0.7385], ["O", 0.1442, 0.0655, 0.5648], ["O", 0.6958, 0.7689, 0.423], ["O", 0.3132, 0.6169, 0.7838], ["Al", 0.1928, 0.7774, 0.4375], ["Hf", 0.3277, 0.3832, 0.6639], ["O", 0.9627, 0.1028, 0.5022], ["Hf", 0.5126, 0.8326, 0.2891], ["Al", 0.8041, 0.709, 0.3978], ["O", 0.2268, 0.1002, 0.4818], ["O", 0.7064, 0.5786, 0.5183], ["Hf", 0.8077, 0.0322, 0.3577], ["Al", 0.8195, 0.3253, 0.6007], ["O", 0.7743, 0.4478, 0.6141], ["O", 0.1002, 0.9475, 0.8477], ["Hf", 0.2373, 0.5747, 0.3534], ["O", 0.7848, 0.2031, 0.5556], ["O", 0.4832, 0.6157, 0.5203], ["O", 0.393, 0.3833, 0.8291], ["O", 0.108, 0.044, 0.7204], ["O", 0.7656, 0.031, 0.8313], ["Al", 0.5381, 0.7617, 0.4115], ["Hf", 0.4093, 0.5152, 0.78], ["Al", 0.935, 0.3946, 0.3286], ["O", 0.7974, 0.3871, 0.7223], ["O", 0.4945, 0.402, 0.338], ["O", 0.5317, 0.9034, 0.762], ["O", 0.4984, 0.6287, 0.6161], ["Hf", 0.3704, 0.3733, 0.3998], ["O", 0.3055, 0.1626, 0.906], ["O", 0.0438, 0.2291, 0.5791], ["O", 0.8969, 0.4889, 0.4912], ["O", 0.0938, 0.4357, 0.3009], ["O", 0.4064, 0.586, 0.4045], ["O", 0.4169, 0.0515, 0.5472], ["O", 0.4747, 0.0473, 0.4288], ["O", 0.2406, 0.1981, 0.3655], ["Hf", 0.305, 0.5505, 0.478], ["O", 0.9584, 0.6935, 0.7709], ["O", 0.8934, 0.002, 0.6289], ["H", 0.2199, 0.9533, 0.2835], ["H", 0.4778, 0.7501, 0.1975], ["H", 0.779, 0.9911, 0.2582], ["H", 0.5162, 0.1902, 0.2332], ["H", 0.3707, 0.2419, 0.9232], ["H", 0.6753, 0.6804, 0.8037], ["H", 0.0306, 0.9226, 0.8719], ["H", 0.8545, 0.0819, 0.8452]]}, "structure_after_r2scan": {"lattice_angstrom": [[11.424, 0.0, 0.0], [-5.712, 9.894, 0.0], [0.0, 0.0, 27.335]], "sites_fractional": [["W", 0.2332, 0.659, 0.0699], ["Se", 0.9003, 0.3261, 0.009], ["Se", 0.9001, 0.3257, 0.1313], ["W", 0.3989, 0.9921, 0.0701], ["Se", 0.0663, 0.6594, 0.0091], ["Se", 0.0669, 0.6591, 0.1313], ["W", 0.233, 0.1585, 0.0702], ["Se", 0.9007, 0.8263, 0.009], ["Se", 0.8997, 0.8261, 0.1311], ["W", 0.3989, 0.4922, 0.0696], ["Se", 0.0671, 0.1594, 0.0089], ["Se", 0.0667, 0.1593, 0.1314], ["W", 0.5669, 0.8268, 0.0698], ["Se", 0.2325, 0.4923, 0.0086], ["Se", 0.2336, 0.4928, 0.1312], ["W", 0.5671, 0.3265, 0.0703], ["Se", 0.2328, 0.992, 0.009], ["Se", 0.2333, 0.9927, 0.1317], ["W", 0.7341, 0.6588, 0.0698], ["Se", 0.4003, 0.3258, 0.0095], ["Se", 0.3995, 0.3266, 0.131], ["W", 0.9001, 0.9931, 0.07], ["Se", 0.567, 0.6595, 0.0088], ["Se", 0.5665, 0.658, 0.1299], ["W", 0.7338, 0.1593, 0.0699], ["Se", 0.3997, 0.8262, 0.0088], ["Se", 0.3995, 0.8256, 0.1309], ["W", 0.8998, 0.4924, 0.0702], ["Se", 0.566, 0.1592, 0.0092], ["Se", 0.5669, 0.1591, 0.1309], ["W", 0.067, 0.8263, 0.0703], ["Se", 0.7335, 0.4921, 0.0089], ["Se", 0.7334, 0.4926, 0.1315], ["W", 0.0669, 0.326, 0.0701], ["Se", 0.7336, 0.9931, 0.0087], ["Se", 0.7337, 0.9929, 0.131], ["O", 0.7947, 0.092, 0.7204], ["O", 0.0879, 0.2439, 0.6658], ["O", 0.6758, 0.8315, 0.6954], ["O", 0.6196, 0.2255, 0.4887], ["O", 0.0131, 0.5171, 0.3756], ["Al", 0.8703, 0.5707, 0.7251], ["O", 0.1423, 0.8191, 0.495], ["O", 0.1703, 0.9064, 0.396], ["O", 0.9908, 0.3344, 0.748], ["O", 0.7755, 0.4016, 0.3128], ["Hf", 0.9577, 0.4155, 0.4388], ["Al", 0.0426, 0.3493, 0.6221], ["Hf", 0.6313, 0.3643, 0.359], ["Hf", 0.6965, 0.9096, 0.7721], ["Hf", 0.0529, 0.2051, 0.7443], ["Hf", 0.33, 0.7789, 0.7457], ["O", 0.186, 0.7318, 0.5939], ["Hf", 0.3229, 0.6648, 0.6063], ["O", 0.4475, 0.228, 0.238], ["Hf", 0.0365, 0.8966, 0.7739], ["O", 0.5671, 0.8222, 0.2243], ["O", 0.0658, 0.8925, 0.6411], ["Hf", 0.3037, 0.0882, 0.7106], ["O", 0.0796, 0.373, 0.4772], ["O", 0.5856, 0.8653, 0.3578], ["O", 0.7006, 0.0289, 0.2891], ["Hf", 0.491, 0.4797, 0.5596], ["Al", 0.1045, 0.9463, 0.5149], ["Hf", 0.0612, 0.6079, 0.5367], ["O", 0.9435, 0.6721, 0.5697], ["Hf", 0.6174, 0.3561, 0.6711], ["Hf", 0.1619, 0.7998, 0.6569], ["Hf", 0.3518, 0.2312, 0.2955], ["O", 0.9801, 0.6304, 0.6728], ["O", 0.4945, 0.3226, 0.427], ["O", 0.3124, 0.734, 0.6759], ["O", 0.6138, 0.2108, 0.6301], ["O", 0.4446, 0.7786, 0.4631], ["O", 0.9633, 0.0637, 0.3162], ["Hf", 0.8245, 0.0737, 0.5635], ["Hf", 0.2461, 0.1854, 0.8368], ["O", 0.5117, 0.4314, 0.6327], ["Hf", 0.0937, 0.2643, 0.3194], ["Al", 0.848, 0.2757, 0.7135], ["O", 0.2125, 0.0127, 0.3083], ["O", 0.2086, 0.4794, 0.6381], ["O", 0.4629, 0.5377, 0.708], ["O", 0.9213, 0.8645, 0.5194], ["O", 0.7405, 0.3111, 0.4111], ["Hf", 0.0782, 0.0714, 0.6323], ["Al", 0.8228, 0.7108, 0.5475], ["O", 0.2067, 0.8634, 0.7326], ["O", 0.3888, 0.9177, 0.2972], ["Hf", 0.4918, 0.0266, 0.6017], ["O", 0.1856, 0.3963, 0.3761], ["O", 0.281, 0.1926, 0.6537], ["O", 0.8966, 0.2447, 0.3508], ["O", 0.7217, 0.0546, 0.4261], ["Hf", 0.1457, 0.235, 0.5184], ["O", 0.9826, 0.4449, 0.5812], ["O", 0.4976, 0.3359, 0.5204], ["Hf", 0.0263, 0.9526, 0.3654], ["O", 0.9314, 0.83, 0.4298], ["O", 0.2304, 0.5825, 0.5411], ["O", 0.7217, 0.5373, 0.4062], ["O", 0.8732, 0.9127, 0.7723], ["Al", 0.6364, 0.1414, 0.4378], ["Hf", 0.4113, 0.1511, 0.4863], ["O", 0.4776, 0.1755, 0.3409], ["O", 0.4529, 0.839, 0.5684], ["Hf", 0.839, 0.9285, 0.4641], ["O", 0.9332, 0.0381, 0.4035], ["Al", 0.8573, 0.6173, 0.6279], ["O", 0.4798, 0.2476, 0.7195], ["O", 0.2231, 0.282, 0.2698], ["O", 0.2996, 0.3779, 0.469], ["O", 0.8783, 0.2853, 0.6498], ["Al", 0.7488, 0.9899, 0.6663], ["Al", 0.5243, 0.7954, 0.5199], ["O", 0.0842, 0.1842, 0.8135], ["O", 0.8667, 0.7907, 0.341], ["O", 0.6568, 0.0032, 0.6191], ["O", 0.2654, 0.0779, 0.7834], ["O", 0.5852, 0.6946, 0.7935], ["O", 0.7369, 0.5744, 0.69], ["O", 0.278, 0.7664, 0.3847], ["O", 0.295, 0.3592, 0.5703], ["O", 0.1343, 0.6104, 0.4579], ["O", 0.3627, 0.651, 0.3021], ["O", 0.7568, 0.6953, 0.6076], ["O", 0.6992, 0.9018, 0.5204], ["O", 0.3547, 0.9868, 0.6547], ["Hf", 0.6206, 0.6564, 0.6642], ["Hf", 0.3504, 0.9766, 0.3596], ["Hf", 0.6738, 0.4241, 0.4735], ["O", 0.2523, 0.3447, 0.7361], ["O", 0.1275, 0.0659, 0.5625], ["O", 0.6795, 0.7648, 0.424], ["O", 0.2958, 0.6157, 0.7805], ["Al", 0.1769, 0.7789, 0.435], ["Hf", 0.3091, 0.3821, 0.6623], ["O", 0.9452, 0.102, 0.5005], ["Hf", 0.5037, 0.8394, 0.2889], ["Al", 0.7886, 0.7099, 0.3961], ["O", 0.2085, 0.1007, 0.4793], ["O", 0.6894, 0.5785, 0.5163], ["Hf", 0.7932, 0.0439, 0.357], ["Al", 0.8011, 0.3245, 0.5988], ["O", 0.7575, 0.4482, 0.612], ["O", 0.0834, 0.9458, 0.8452], ["Hf", 0.224, 0.5802, 0.3507], ["O", 0.7649, 0.2008, 0.554], ["O", 0.466, 0.6163, 0.5183], ["O", 0.3765, 0.382, 0.8265], ["O", 0.0937, 0.0444, 0.7164], ["O", 0.7379, 0.0204, 0.83], ["Al", 0.5253, 0.7606, 0.4102], ["Hf", 0.3888, 0.5111, 0.7772], ["Al", 0.9227, 0.4016, 0.3266], ["O", 0.7805, 0.3871, 0.7205], ["O", 0.4783, 0.4054, 0.3361], ["O", 0.515, 0.8991, 0.7564], ["O", 0.4808, 0.6286, 0.6139], ["Hf", 0.3543, 0.3749, 0.3979], ["O", 0.2722, 0.1615, 0.9064], ["O", 0.0259, 0.229, 0.577], ["O", 0.8815, 0.4885, 0.4878], ["O", 0.0787, 0.4382, 0.2984], ["O", 0.3922, 0.5872, 0.4026], ["O", 0.3981, 0.0512, 0.5453], ["O", 0.4552, 0.0485, 0.427], ["O", 0.2235, 0.2009, 0.3628], ["Hf", 0.2882, 0.5521, 0.4758], ["O", 0.9391, 0.6964, 0.7682], ["O", 0.8762, 0.002, 0.6271], ["H", 0.2057, 0.9596, 0.2797], ["H", 0.5492, 0.7435, 0.2056], ["H", 0.7481, 0.0496, 0.2583], ["H", 0.5159, 0.2086, 0.2273], ["H", 0.3315, 0.2357, 0.9272], ["H", 0.649, 0.6754, 0.8096], ["H", 0.0222, 0.9135, 0.8725], ["H", 0.8217, 0.0779, 0.8465]]}, "definitions": "The barrier for holes is the channel's valence edge less the insulator's, and that for electrons is the insulator's conduction edge less the channel's. By our own rule, the glass's valence edge passes over one filled level for every 20 anions, which in oxides usually puts it 0.2 to 0.7 eV under the highest, and with nitrogen can put it further. Its conduction edge passes over up to as many empty levels that are spread over fewer than ten atoms.", "run_times": ["r²SCAN and HSE06 on the channel in our DFT code, 2 runs (3 to 12 atoms): 24 to 45 s each on 16 vCPUs (AMD EPYC, Intel Xeon).", "melt, quench and vibrations of the glass with PET-MAD, 6 runs (114 atoms): 2,317 to 2,909 s each on 4 vCPUs (AMD EPYC).", "r²SCAN relaxation of the glass in our DFT code, 6 runs (114 atoms): 196 to 564 s each on 16 vCPUs (AMD EPYC, Intel Xeon).", "levels of the glass in our DFT code, once with HSE06 and twice with dielectric-dependent PBE0, 6 runs (114 atoms): 466 to 752 s each on 16 vCPUs (AMD EPYC).", "melt and quench of the film with PET-MAD, 16 runs (143 atoms): 2,256 to 2,747 s each on 4 vCPUs (AMD EPYC).", "relaxation of the sheet on the film with PET-MAD and D3, 16 runs (179 atoms): 626 to 831 s each on 4 vCPUs (AMD EPYC).", "r²SCAN+rVV10 relaxation of the stack in our DFT code, 16 runs (179 atoms): 113 to 204 s each on 16 vCPUs (AMD EPYC, Intel Xeon)."]}